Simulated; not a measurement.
{"formula": "MgGeP2", "space_group": "I-42d", "property": "orbital make-up of the electronic states", "method": {"name": "r²SCAN, with Löwdin's projections of the states", "program": "our DFT code", "known_error": "In our tests on 61 crystals, our DFT code and VASP agreed within 0.05 eV on a centre and 1 point on a share nine times in ten, but another choice of orbitals often changes a share by 10 to 60% of itself, and typically moves a centre by 0.1 eV, or by 0.3 for an early metal's d and 0.7 for a metal's p."}, "notes": ["Our DFT code projects the states on free atoms' orbitals, made orthogonal by Löwdin's method, and our own script averages over energy, so counts and shares are approximate.", "A shell's centre is the mean energy of the middle 80% of its filled states, over all its element's atoms, and its marks are the means around their 10% and 90% points. Its count includes its share of the bonds, so a formally empty shell has one too.", "Energies are from the valence-band top, and states are counted down to −17 eV. A shell may have gaps between its marks, so its centre is a mean and needn't be a level. Weight in a distant band can pull a mark far out, and the centre too.", "The shares of the highest filled and the lowest empty state are means over any states that are degenerate with them. Those within 0.3 eV can differ, since a flatter band nearby can outweigh that state.", "The rest of the states lies in shells that aren't named, such as most elements' outer s, or in no orbital, as between the atoms. At the lowest empty state it is so large that the named shells are a poor description. Most metals' empty p shells aren't projected on, so their neighbours' counts and shares take in part of that weight.", "The remaining notes are on the crystal's structure and ground state.", "The gap in r²SCAN is typically 20 to 30% too narrow, by our tests."], "structure": {"cell": {"a": 5.766, "c": 10.611}, "sites": [["Mg", "4a", 0, 0, 0], ["Ge", "4b", 0, 0, 0.5], ["P", "8d", 0.2805, 0.25, 0.125]], "relaxed_in": "r²SCAN", "starting_structure": "a calculated one from the Materials Project"}, "values": {"filled_shells": {"Ge 4s": {"electrons_per_atom": 1.3, "centre_eV": -9.64, "lower_mark_eV": -12.5, "upper_mark_eV": -5.6}, "Ge 4p": {"electrons_per_atom": 2.4, "centre_eV": null, "lower_mark_eV": null, "upper_mark_eV": -1.9}, "P 3p": {"electrons_per_atom": 4.1, "centre_eV": -2.31, "lower_mark_eV": -5.6, "upper_mark_eV": -0.6}}, "shares_within_0.3_eV_of_the_valence_band_top_percent": {"P 3p": 93, "Ge 4p": 3, "the rest": 4}, "shares_within_0.3_eV_of_the_conduction_band_bottom_percent": {"P 3p": 39, "Ge 4p": 19, "Ge 4s": 16, "the rest": 26}, "shares_of_the_highest_filled_state_percent": {"P 3p": 94, "Ge 4p": 2, "the rest": 3}, "shares_of_the_lowest_empty_state_percent": {"Ge 4p": 42, "P 3p": 11, "the rest": 47}}, "ground_state": {"method": "r²SCAN", "program": "our DFT code", "energy_above_hull_meV_per_atom": 4, "magnetic_order": "none"}, "notes_on_the_results": {"notes": ["Part of Ge 4p lies far down, among the s bands, which pull its lower mark down to −10.4 eV, and can pull its centre too, which comes out at −4.97 eV, so neither is given as a value."]}, "run_times": {"this_property": ["Our DFT code, r²SCAN single point with density of states (8 atoms, 5×5×5 k-mesh, 11×11×11 k-mesh for the density of states): 17 s on 16 vCPUs (Intel Xeon)."]}}